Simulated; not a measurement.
{"formula": "ScZr2In", "space_group": "Cmcm", "property": "plasma frequency and Fermi velocity", "method": {"name": "r²SCAN", "program": "The DFT code and BoltzTraP2 26.3.1", "known_error": "In our tests on 28 metals, its plasma frequencies missed the measured ones by 13% in the median and were mostly too high, most of all in the magnets Fe and FeSn, at 1.7 and 2.6 times the measured."}, "notes": ["BoltzTraP2 interpolated the bands from 688 irreducible k-points. The sums over the Fermi surface are at 300 K, without spin–orbit coupling. The plasma frequency is Drude's, unscreened. All electrons are taken to have one mean free path λ, which isn't calculated. Correlations that make electrons heavier are left out.", "These are the figures of the magnetic order that is given, and can change much with that order."], "caution": "The crystal's structure or ground state is in some doubt; see the notes after the results.", "values": {"plasma_frequency_eV": 2.23, "rms_fermi_velocity_1e5_m_per_s": 2.49, "resistivity_times_mean_free_path_1e-16_ohm_m2": 26.6, "lowest_plasma_frequency_eV": 1.94, "highest_plasma_frequency_eV": 2.48, "resistivity_times_mean_free_path_along_best_axis_1e-16_ohm_m2": 23.1, "resistivity_times_mean_free_path_along_worst_axis_1e-16_ohm_m2": 35.3}, "structure": {"cell": {"a": 6.289, "b": 11.078, "c": 5.19}, "sites": [["Sc", "4c", 0, 0.1739, 0.25], ["Zr", "8g", 0.2506, 0.4158, 0.25], ["In", "4c", 0, 0.6653, 0.25]], "relaxed_in": "r²SCAN", "starting_structure": "a calculated one from the Open Quantum Materials Database"}, "ground_state": {"method": "r²SCAN", "program": "dft", "energy_above_hull_meV_per_atom": 60, "magnetic_order": "antiferromagnetic"}, "notes_on_the_results": {"notes": ["The plasma frequency is 2.48 eV along c, 2.24 along a and 1.94 along b, with a root mean square of 2.23. On their own k-mesh, these sums have 0.70 states per eV and atom at the Fermi level.", "The resistivity times λ is 23.1 × 10⁻¹⁶ Ω m² along c, 24.2 along a and 35.3 along b, with a harmonic mean of 26.6.", "The remaining notes are on the crystal's structure and ground state.", "Another structure of this formula, one from Alexandria in space group I4/mmm, lies 26 meV per atom below the crystal.", "DFT often gives a metal weak moments that the real one lacks, so this one's may not be real."]}, "run_times": {"this_property": ["r²SCAN single point with band energies, 8 runs (16 atoms, 252 k-points, spin-polarised): from 32 s (bands at 273 k-points) to 2.2 min (bands at 320 k-points) on 16 vCPUs, summing to 10 min.", "BoltzTraP2, band interpolation and Boltzmann transport, 4 runs (16 atoms, 24 bands): from 3 s (48 irreducible k-points) to 8 s (688 irreducible k-points) on 4 vCPUs (AMD EPYC), summing to 19 s.", "Together these used 2.7 vCPU-hours."]}}